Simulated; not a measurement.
{"step": "Cu(CH3C(O)CHC(CH2)O)(acac)* → Cu(acac)* + CH3C(O)CHC(CH2)O*", "abbreviations": {"acac": "acetylacetonate, C5H7O2"}, "face": "η₂-CuAl(001)", "about": "Part of a network of reactions for the thermal atomic layer deposition of CuAl on itself. The slab was cut from the crystal at rev-vdW-DF2's lattice (a = 12.064, b = 4.085, c = 6.914 Å), and is 11.3 Å thick, with its lowest 70% of atoms held and Al and Cu outermost. That cell is monoclinic, with β = 124.9°. In rev-vdW-DF2 it had the lowest surface energy of 43 endings of 6 low-index faces that aren't polar, each in its smallest cell, at chemical potentials midway between those of the film's equilibria with its two neighbouring solids. In rev-vdW-DF2's tests of this slab with Cl, CO and an adatom, a finer k-mesh than the energies' moved an energy of adsorption by up to 0.02 eV (1.6%), a wider cell (where the site was the same) by 0.01 eV (1.1%), and more held layers by 0.05 eV (3.6%), where the percentages are of those energies' mean size. The film is taken to be this form of the crystal, though it may grow in another, or be amorphous.", "method": "Plane-wave PAW DFT in our DFT code. rev-vdW-DF2 made the structures and vibrations, from starts that learned potentials proposed, and r²SCAN+rVV10, optB88-vdW and RPBE are single points on those structures. optB88-vdW is close kin to rev-vdW-DF2, so their agreement shows little, and RPBE has no dispersion, so it binds large fragments too weakly. A star marks what is adsorbed. Each fragment is alone in its cell on a clean face, where a film that grows is crowded and rough. Energies are electronic, with no zero-point energy unless they say so. The slab is Al72Cu66, with its lowest 96 atoms held, in a cell of 1.48 nm² by 30 Å, with a dipole correction. Its k-mesh is 2×2 shifted for structures and 3×3 shifted for energies, which are extrapolated from a Gaussian smearing of 0.2 eV. Each energy had a search for lower electronic states. rev-vdW-DF2's also tested for a magnet, and the other methods have spin only where it found one. Wavenumbers are with the slab held still, so by the reduced mass the stretch of a bond to one of its atoms is too low, by up to about half where that atom is much the lighter. Reactants and products are each at their lowest found, and apart, from runs that aren't among those timed here. Atoms count as bonded within 1.22 times the sum of their covalent radii plus 0.1 Å, and hollows of different stacking aren't told apart.", "search": "The learned potential PET-MAD began 32 scans, and refined the lowest, which it also tried at 24 other places. Another learned potential climbed from 32 copies of the lowest tops. DFT tried 2 of the lowest paths, and a lower one may exist. Moves between sites and conformers are taken to be faster than the step. One calculator jumped between all these structures, which is the likely cause of any warning on its trajectory's energy.", "known_errors": ["Against 15 barriers of small molecules on Ru, Rh, Ir and NiAl, derived from measurements (three are those of functionals that match molecular beams, one of them RPBE), the mean absolute error was 0.41 eV (46% of the mean size) in rev-vdW-DF2, 0.50 (55%) in r²SCAN+rVV10, 0.35 (39%) in optB88-vdW and 0.16 (18%) in RPBE. On average rev-vdW-DF2 put the 7 from the gas 0.56 eV (77%) too low, the 5 splittings on the surface 0.29 eV (31%) too low and the 3 recombinations 0.28 eV (22%) too high. In rev-vdW-DF2, 29 differences between them of over 0.2 eV (0.87 on average) were 58% off, and 86% had the right sign. So rev-vdW-DF2 missed our pass mark (0.2 eV and 25%, with differences under 50% off and 85% right in sign). RPBE met it. Trends between faces are barely tested. No measured case had a halogen, a precursor or a large ligand, or was on Mo or a silicide.", "In all 26 whole reactions that were checked against tabulated enthalpies (of metal halides, carbonyls and RuO₄), all four methods put the way from the gaseous precursor to the film too far uphill, by a mean 1.6 to 1.9 eV a molecule (47% to 57% of the mean size). Their spread doesn't show this error, and how it's shared among the steps is unknown.", "A random 162 steps were searched again on PET-MAD alone, about three times as hard and from another seed. In rev-vdW-DF2 its top was over 0.1 eV lower (about 14% of a typical barrier) in 24, and that much higher in 11. Only 10 of the lower ones were converged saddles that lead to the products, and those were at most 0.5 eV lower.", "As a test of the program alone, VASP made r²SCAN+rVV10 single points on the same structures for 1099 steps of smaller fragments without spin. Its barriers differed from our DFT code's by a mean 0.004 eV (0.6% of their mean size), and by at most 0.03."], "outcome": "The top is a saddle that was converged on DFT's forces, with a negative curvature along its mode. DFT relaxations from its two sides gave the structures before and after it. Those could stop at 0.05 eV/Å, so either may be a shelf and no true minimum.", "top_above_the_reactants_eV": {"rev-vdW-DF2": 1.26, "r²SCAN+rVV10": 1.41, "optB88-vdW": 1.28, "RPBE": 0.89, "range": "0.52 eV, 43% of their mean size (0.15 eV without RPBE)"}, "reaction_energy_eV": {"rev-vdW-DF2": -0.79, "r²SCAN+rVV10": -0.62, "optB88-vdW": -0.84, "RPBE": -0.78, "range": "0.22 eV, 29% of their mean size (0.22 eV without RPBE)", "signs": "agree"}, "rates": {"about": "By transition-state theory, at kT/h over the highest in free energy of the top and the two sides, with no tunnelling, diffusion or count of equivalent paths. Where two fragments meet, a constant is per site, and is to be multiplied by both coverages. The adsorbate's atoms vibrate harmonically on a rigid slab, with imaginary modes and those under 50 cm⁻¹ raised to that, which understates the entropy of what is loosely bound.", "°C": [200, 300, 400], "forward": {"rev-vdW-DF2_zero_point_change_to_the_top_eV": -0.01, "rev-vdW-DF2_prefactor_over_the_top_at_300_°C_per_s": "2.0e+13", "log10_rate_constant_per_s": {"rev-vdW-DF2": [-0.1, 2.3, 3.9], "r²SCAN+rVV10": [-1.7, 1.0, 2.8], "optB88-vdW": [-0.3, 2.1, 3.7], "RPBE": [3.8, 5.5, 6.7], "range": [5.5, 4.5, 3.9], "range_without_RPBE": [1.6, 1.3, 1.1]}}, "backward": {"rev-vdW-DF2_zero_point_change_to_the_top_eV": -0.01, "rev-vdW-DF2_prefactor_over_the_top_at_300_°C_per_s": "3.2e+14", "log10_rate_constant_per_s": {"rev-vdW-DF2": [-7.3, -3.4, -0.7], "r²SCAN+rVV10": [-7.1, -3.2, -0.5], "optB88-vdW": [-8.1, -4.1, -1.3], "RPBE": [-3.3, -0.1, 2.1], "range": [4.8, 4.0, 3.4], "range_without_RPBE": [1.0, 0.9, 0.8]}}}, "in_rev-vdW-DF2": {"apart": {"Cu(CH3C(O)CHC(CH2)O)(acac)*": "Cu to 3 Al and 2 Cu; C to 1 Al; O to 1 Al (×4)", "Cu(acac)*": "Cu to 3 Al and 2 Cu; C to 1 Al; O to 1 Al (×2)", "CH3C(O)CHC(CH2)O*": "C to 1 Al; O to 1 Al (×2)"}, "along_the_path": {"before": {"eV_against_the_top_on_the_structures_mesh": -0.47, "parting_Cu1–O6_Å": 2.19, "bonded": "Cu to 3 Al and 2 Cu; C to 1 Al; O to 1 Al (×4)"}, "top": {"eV_against_the_top_on_the_structures_mesh": 0.0, "parting_Cu1–O6_Å": 3.04, "bonded": "Cu to 2 Al and 2 Cu; C to 1 Al; O to 1 Al (×3)"}, "after": {"eV_against_the_top_on_the_structures_mesh": -0.59, "parting_Cu1–O6_Å": 4.62, "bonded": "Cu to 3 Al and 2 Cu; C to 1 Al; O to 1 Al (×3)"}}, "at_the_top": {"bonds_to_the_slab_Å": {"Cu1–Al(s)": [2.32, 2.52], "Cu1–Cu(s)": [2.59, 2.71], "C2–Al(s)": [2.18], "O6–Al(s)": [1.81], "O14–Al(s)": [1.86], "O20–Al(s)": [1.87]}, "own_bonds_Å": {"C2–C5": 1.45, "C5–O6": 1.31, "C5–C7": 1.43, "C7–C9": 1.41, "C9–C10": 1.5, "C9–O14": 1.31, "C15–C19": 1.5, "Cu1–O20": 2.05, "C19–O20": 1.31, "C19–C21": 1.38, "C21–C23": 1.43, "C23–C24": 1.51, "Cu1–O28": 1.96, "C23–O28": 1.26}, "bader_charge_e": -2.54, "bader_charges_e": {"Cu1": 0.03, "C2": -0.5, "C5": 0.69, "O6": -1.34, "C7": -0.08, "C9": 0.69, "C10": 0.01, "O14": -1.33, "C15": 0.01, "C19": 0.68, "O20": -1.34, "C21": -0.05, "C23": 0.83, "C24": 0.01, "O28": -1.12}, "work_function_eV": {"clean": 4.1, "with_it": 3.31}, "d_band_centre_of_the_bonded_atoms_when_clean_eV": -3.82, "largest_move_of_a_slab_atom_Å": 0.49, "wavenumbers_cm-1": "27i 7 42 55 62 71 89 102 108 117 120 124 130 135 147 168 180 200 232 250 265 273 303 353 395 410 422 442 513 521 533 540 616 626 654 681 716 781 802 878 915 918 933 945 995 998 1008 1008 1012 1015 1035 1159 1187 1235 1240 1333 1336 1340 1344 1379 1388 1404 1408 1408 1412 1430 1433 1434 1477 1500 1575 2914 2926 2951 2965 2971 2976 3013 3033 3043 3044 3049 3071 3106", "structure_Å": "Cu1 0.00 0.00 1.17; C2 1.72 -4.22 2.32; H3 2.18 -3.28 2.67; H4 2.09 -5.10 2.87; C5 0.28 -4.10 2.24; O6 -0.18 -2.97 1.74; C7 -0.63 -5.14 2.62; H8 -0.16 -6.01 3.09; C9 -2.03 -5.15 2.64; C10 -2.73 -6.29 3.33; H11 -2.03 -7.02 3.77; H12 -3.39 -5.89 4.12; H13 -3.39 -6.81 2.61; O14 -2.86 -4.27 2.11; C15 -3.13 2.02 3.44; H16 -3.21 2.30 4.50; H17 -3.16 2.93 2.81; H18 -4.01 1.42 3.15; C19 -1.87 1.26 3.16; O20 -1.67 0.93 1.91; C21 -0.99 0.91 4.17; H22 -1.27 1.22 5.18; C23 0.22 0.16 4.04; C24 0.96 -0.20 5.31; H25 0.66 -1.21 5.61; H26 0.74 0.49 6.13; H27 2.04 -0.22 5.11; O28 0.73 -0.26 2.97; Cu(s) -0.61 -0.85 -1.20; Cu(s) 0.23 1.52 -1.06; Al(s) -2.12 0.85 0.10; Al(s) 1.87 -0.18 -0.19; Al(s) 2.68 -4.11 0.37; Al(s) -0.65 -3.01 -0.01; Al(s) -3.25 -3.98 0.32"}}, "notes": ["Whatever has over nine atoms other than H is in a wider cell than the rest. Each energy is taken against its own cell's clean slab."], "run_times": ["a search for a fragment's poses with the learned potential PET-MAD (166 atoms): 4,225 s on 16 vCPUs (Intel Xeon).", "a search for a step's saddles with the learned potential PET-MAD (166 atoms): 4,349 s on 16 vCPUs (Intel Xeon).", "rev-vdW-DF2 search for a saddle and its ends in our DFT code, with the learned potential PET-MAD choosing the steps, 2 runs (166 atoms): 1,384 to 2,378 s each on 16 vCPUs (AMD EPYC, Intel Xeon).", "rev-vdW-DF2 relaxation of a slab in our DFT code (138 atoms): 83 s on 16 vCPUs (AMD EPYC).", "rev-vdW-DF2 single point on a slab in our DFT code, with a search for lower electronic states, 3 runs (138 to 166 atoms): 58 to 2,285 s each on 16 vCPUs (AMD EPYC, Intel Xeon).", "r²SCAN+rVV10 single point on a slab in our DFT code, with a search for lower electronic states, 2 runs (138 to 166 atoms): 311 to 384 s each on 16 vCPUs (AMD EPYC).", "optB88-vdW single point on a slab in our DFT code, with a search for lower electronic states, 2 runs (138 to 166 atoms): 112 to 238 s each on 16 vCPUs (AMD EPYC, Intel Xeon).", "RPBE single point on a slab in our DFT code, with a search for lower electronic states, 2 runs (138 to 166 atoms): 97 to 166 s each on 16 vCPUs (AMD EPYC, Intel Xeon).", "searches for saddles and their ends with a learned potential, and not DFT (166 atoms): 41 s on one shared H100.", "rev-vdW-DF2 force constants of an adsorbate by finite differences in our DFT code, 5 runs (166 atoms): 1,566 to 4,805 s each on 16 vCPUs (Intel Xeon)."]}